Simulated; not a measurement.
{"formula": "Nb2RhAu", "space_group": "P4/mmm", "property": "Bader charges", "method": {"name": "r²SCAN, with Bader's analysis of the density", "program": "our DFT code", "known_error": "In our tests on over 100 crystals, our DFT code's and VASP's mean charges of an element differed by 0.01 e in the median, and by about 0.3 e at most, in perchlorates, where our DFT code's match a calculation with all the electrons."}, "notes": ["A Bader charge is not an oxidation state: in a salt it's usually smaller, and in an alloy it also counts how the atoms share the space.", "Our own script averages the atoms' charges, and gives any maximum of the density on a bond between two like atoms of a non-metal or metalloid to those atoms.", "Electrons between the atoms, as in an electride, count as an atom's unless the density has a maximum there.", "The values leave out spin–orbit coupling."], "values": {"mean_charges_e": {"Nb": 0.99, "Rh": -0.8, "Au": -1.18}, "mean_basin_volumes_Å3": {"Nb": 14.0, "Rh": 17.5, "Au": 19.7}}, "structure": {"cell": {"a": 3.979, "c": 4.122}, "sites": [["Nb", "2e", 0, 0.5, 0.5], ["Rh", "1a", 0, 0, 0], ["Au", "1c", 0.5, 0.5, 0]], "relaxed_in": "r²SCAN", "starting_structure": "a calculated one from the Alexandria database"}, "ground_state": {"method": "r²SCAN", "program": "our DFT code", "energy_above_hull_meV_per_atom": 1, "magnetic_order": "none"}, "run_times": {"this_property": ["Our DFT code, r²SCAN single point with Bader charges (4 atoms, 3,168 k-points): 18 s on 4 vCPUs (AMD EPYC)."]}}